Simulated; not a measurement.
{"material": "amorphous Sc₀.₉Mg₀.₁O₁.₄₅ on monolayer MoTe₂", "family": "amorphous insulators on monolayer channels", "design": {"channel": "MoTe2", "host": "Sc", "guest": "Mg", "share": 0.1, "nitrogen": 0}, "what": "one cell of amorphous Sc₀.₉Mg₀.₁O₁.₄₅", "formula": "Mg4Sc40O64", "method": "Quenched from the melt with the learned potential PET-MAD, which also gave the vibrations, and relaxed with its cell in r²SCAN (our DFT code). The gap with vibrations is from one snapshot, so its difference from the gap at rest is noisy. A gap is at Γ. It passes over one filled level for every 20 anions, and up to as many empty ones that are spread over fewer than ten atoms. Our DFT code is version 0.2.0, and VASP is version 6.6.1, in our patched build r10. PET-MAD gives forces in two ways, as the gradient of its energy and by a quicker direct prediction, which needn't agree with it. This cell was quenched with the gradient, and the glasses in the method's own check against measurements with the direct forces. The optical permittivity is from r²SCAN in VASP.", "check_against_measurements": {"summary": "This method failed its check, against 20 barriers for holes by photoemission on MoS₂ and WS₂ of one or more layers. A change of insulator was 1.31 eV off (root mean square), where 0.5 was allowed and predicting no change gives 1.28. The values were 1.0 eV off, and the worst, one each of TiO₂ and ZnO, 2.5 eV. Three changes of channel on silica were 0.95 eV off, against 0.57. Six conduction edges by internal photoemission were from 0.4 eV too low to 1.4 eV too high. These figures are from before hydrogen was tethered to the anions in the melt. The channel's gap, which the barrier for electrons subtracts, is unchecked, as are the density, the permittivity and the bonds.", "properties": {}}, "caveats": ["By our own rule, a cell is partly crystallised if its cations' strongest Bragg peak is over half a perfect crystal's. Glassy ones have 0.15 to 0.4 of it, and some lie between.", "The hybrid's gaps of these glasses can miss those of real films by about 2 eV either way. Silica's is 9.9 eV against a measured 8.9 (Afanas'ev and Stesmans, 2000)."], "quench_ps": 13.8, "partly_crystallised": false, "density_g_cm3": 3.645, "optical_permittivity_zz": 4.117, "gap_ev": {"r2scan": 4.34, "hse06": 5.48, "dielectric_dependent_pbe0": 6.167, "dielectric_dependent_pbe0_with_vibrations": 6.0}, "cations": {"Mg": {"anions_around": 5.0, "median_bond_angstrom": 2.047}, "Sc": {"anions_around": 5.925, "median_bond_angstrom": 2.113}}, "largest_force_left_ev_angstrom": 0.045, "structure_from_learned_potential": {"lattice_angstrom": [[11.006, 0.0, 0.0], [0.0, 11.006, 0.0], [0.0, 0.0, 11.006]], "sites_fractional": [["O", 0.3033, 0.1682, 0.2846], ["O", 0.1727, 0.9524, 0.0663], ["O", 0.1954, 0.702, 0.1077], ["Sc", 0.7769, 0.863, 0.6263], ["O", 0.1102, 0.0028, 0.5877], ["O", 0.9197, 0.3043, 0.1922], ["Sc", 0.9135, 0.7144, 0.4638], ["Sc", 0.0457, 0.0688, 0.9907], ["Sc", 0.9877, 0.3696, 0.5026], ["O", 0.058, 0.2096, 0.4283], ["Sc", 0.0313, 0.3511, 0.0419], ["O", 0.3051, 0.5026, 0.6507], ["O", 0.2656, 0.8869, 0.2893], ["Sc", 0.6318, 0.3777, 0.8049], ["Sc", 0.9627, 0.6092, 0.7359], ["O", 0.6041, 0.166, 0.4355], ["Sc", 0.4269, 0.3749, 0.5908], ["Sc", 0.7947, 0.2063, 0.0893], ["O", 0.1449, 0.598, 0.7992], ["O", 0.5926, 0.4757, 0.6217], ["Sc", 0.4886, 0.2251, 0.2868], ["Sc", 0.6629, 0.1438, 0.62], ["Sc", 0.3544, 0.751, 0.1987], ["O", 0.5059, 0.318, 0.9292], ["O", 0.8595, 0.8905, 0.4584], ["O", 0.7515, 0.676, 0.5729], ["Sc", 0.4657, 0.1587, 0.8408], ["O", 0.9227, 0.0637, 0.128], ["O", 0.4319, 0.3591, 0.1562], ["O", 0.4177, 0.8773, 0.0789], ["Mg", 0.5977, 0.3963, 0.0742], ["O", 0.3743, 0.1072, 0.0018], ["O", 0.9205, 0.6759, 0.9123], ["O", 0.85, 0.104, 0.3416], ["Sc", 0.9404, 0.0716, 0.504], ["O", 0.4888, 0.72, 0.6435], ["Sc", 0.2906, 0.9251, 0.91], ["O", 0.928, 0.2055, 0.9302], ["O", 0.8064, 0.4935, 0.7591], ["Mg", 0.5246, 0.6958, 0.9751], ["O", 0.7483, 0.3562, 0.9737], ["O", 0.6946, 0.8962, 0.2501], ["O", 0.7176, 0.5386, 0.1322], ["Sc", 0.4318, 0.4992, 0.2739], ["Sc", 0.7048, 0.5336, 0.4738], ["Sc", 0.2949, 0.6958, 0.7273], ["Mg", 0.8633, 0.4924, 0.2363], ["O", 0.8035, 0.6431, 0.3367], ["O", 0.9725, 0.5206, 0.0966], ["O", 0.0554, 0.3241, 0.6738], ["Sc", 0.0387, 0.9176, 0.7459], ["O", 0.4952, 0.8136, 0.3489], ["Sc", 0.167, 0.889, 0.4458], ["Sc", 0.9039, 0.3219, 0.7809], ["O", 0.6075, 0.0465, 0.7882], ["O", 0.3193, 0.6192, 0.3465], ["O", 0.6592, 0.273, 0.2091], ["Sc", 0.3198, 0.293, 0.0159], ["O", 0.7444, 0.2336, 0.7666], ["O", 0.9979, 0.4404, 0.8795], ["O", 0.4139, 0.7832, 0.8547], ["O", 0.9258, 0.8108, 0.1499], ["Sc", 0.171, 0.5956, 0.4651], ["Sc", 0.32, 0.0277, 0.1675], ["O", 0.5265, 0.2551, 0.6886], ["O", 0.7003, 0.0641, 0.0143], ["O", 0.3687, 0.0166, 0.7532], ["O", 0.8546, 0.0229, 0.6747], ["O", 0.2868, 0.2645, 0.8218], ["Sc", 0.8091, 0.5274, 0.9677], ["O", 0.0514, 0.977, 0.3261], ["Sc", 0.2357, 0.2753, 0.4111], ["Sc", 0.6591, 0.6911, 0.2259], ["O", 0.1383, 0.4298, 0.4027], ["O", 0.1367, 0.053, 0.8348], ["Sc", 0.5929, 0.9667, 0.3811], ["O", 0.8348, 0.2282, 0.5452], ["O", 0.1377, 0.2085, 0.0938], ["O", 0.6826, 0.8068, 0.7778], ["Sc", 0.4393, 0.7015, 0.4703], ["Sc", 0.5206, 0.891, 0.73], ["O", 0.4818, 0.6283, 0.1423], ["O", 0.4181, 0.364, 0.4044], ["Sc", 0.0976, 0.8348, 0.193], ["O", 0.5033, 0.0484, 0.2362], ["Sc", 0.023, 0.1534, 0.251], ["O", 0.6128, 0.5589, 0.8873], ["O", 0.6657, 0.7834, 0.0469], ["O", 0.1844, 0.8246, 0.8009], ["O", 0.9216, 0.947, 0.8966], ["O", 0.0025, 0.5608, 0.5547], ["Sc", 0.1841, 0.4152, 0.7795], ["Sc", 0.227, 0.1281, 0.6969], ["Sc", 0.5919, 0.9501, 0.1032], ["Sc", 0.8418, 0.8168, 0.9948], ["O", 0.5641, 0.5799, 0.3735], ["Mg", 0.8673, 0.9397, 0.2704], ["O", 0.0789, 0.736, 0.3815], ["Sc", 0.6413, 0.6335, 0.7205], ["O", 0.616, 0.9525, 0.5678], ["O", 0.297, 0.2377, 0.5713], ["O", 0.2631, 0.749, 0.5483], ["Sc", 0.7591, 0.2489, 0.3707], ["Sc", 0.7841, 0.0705, 0.8491], ["O", 0.2015, 0.4348, 0.9893], ["Sc", 0.0988, 0.601, 0.9886], ["O", 0.8298, 0.4182, 0.4025], ["O", 0.9502, 0.7776, 0.6613]]}, "structure_after_r2scan": {"lattice_angstrom": [[10.863, -0.067, 0.016], [-0.067, 11.168, 0.122], [0.016, 0.122, 10.963]], "sites_fractional": [["O", 0.3019, 0.1696, 0.2823], ["O", 0.1701, 0.9533, 0.0685], ["O", 0.1964, 0.7044, 0.1091], ["Sc", 0.7777, 0.8612, 0.6248], ["O", 0.1134, 0.0027, 0.587], ["O", 0.917, 0.3001, 0.1951], ["Sc", 0.9155, 0.7142, 0.4651], ["Sc", 0.0456, 0.0694, 0.9911], ["Sc", 0.9864, 0.3669, 0.5025], ["O", 0.0559, 0.2105, 0.425], ["Sc", 0.0322, 0.3512, 0.0431], ["O", 0.2952, 0.5027, 0.6335], ["O", 0.2658, 0.8876, 0.2902], ["Sc", 0.6315, 0.3783, 0.7988], ["Sc", 0.9639, 0.6089, 0.7366], ["O", 0.6021, 0.1675, 0.4335], ["Sc", 0.423, 0.3733, 0.5878], ["Sc", 0.7926, 0.2054, 0.086], ["O", 0.1494, 0.5978, 0.7988], ["O", 0.5871, 0.4788, 0.6244], ["Sc", 0.4891, 0.2254, 0.2859], ["Sc", 0.6633, 0.1439, 0.6157], ["Sc", 0.3552, 0.7538, 0.2031], ["O", 0.5066, 0.3169, 0.9266], ["O", 0.861, 0.888, 0.4581], ["O", 0.7493, 0.6768, 0.5735], ["Sc", 0.4705, 0.1569, 0.8419], ["O", 0.9188, 0.0639, 0.1276], ["O", 0.4321, 0.3641, 0.154], ["O", 0.4152, 0.8831, 0.0806], ["Mg", 0.5981, 0.3957, 0.0701], ["O", 0.3725, 0.1096, 0.001], ["O", 0.9234, 0.6734, 0.9138], ["O", 0.845, 0.0986, 0.3414], ["Sc", 0.9412, 0.0686, 0.5019], ["O", 0.4856, 0.7201, 0.6489], ["Sc", 0.2904, 0.9249, 0.9149], ["O", 0.9285, 0.2061, 0.9303], ["O", 0.8043, 0.4946, 0.7588], ["Mg", 0.5275, 0.6949, 0.9754], ["O", 0.7521, 0.3568, 0.971], ["O", 0.6928, 0.8921, 0.2509], ["O", 0.7187, 0.5387, 0.1323], ["Sc", 0.4326, 0.5016, 0.2725], ["Sc", 0.7064, 0.5331, 0.4768], ["Sc", 0.2936, 0.7035, 0.7299], ["Mg", 0.865, 0.4926, 0.2385], ["O", 0.8071, 0.6399, 0.3386], ["O", 0.9771, 0.5167, 0.0991], ["O", 0.0517, 0.327, 0.6754], ["Sc", 0.0375, 0.9187, 0.7463], ["O", 0.4917, 0.816, 0.3554], ["Sc", 0.1689, 0.8868, 0.4475], ["Sc", 0.902, 0.3256, 0.7866], ["O", 0.6096, 0.0449, 0.7852], ["O", 0.3205, 0.6183, 0.3495], ["O", 0.6581, 0.2716, 0.2046], ["Sc", 0.3227, 0.2932, 0.0121], ["O", 0.7442, 0.2343, 0.7645], ["O", 0.9985, 0.4434, 0.8807], ["O", 0.4143, 0.7862, 0.8592], ["O", 0.923, 0.8103, 0.151], ["Sc", 0.1745, 0.5906, 0.4739], ["Sc", 0.319, 0.0293, 0.1696], ["O", 0.5266, 0.2547, 0.6856], ["O", 0.694, 0.0691, 0.0107], ["O", 0.3705, 0.0177, 0.7562], ["O", 0.8578, 0.0186, 0.6743], ["O", 0.2874, 0.2677, 0.8172], ["Sc", 0.8096, 0.5266, 0.968], ["O", 0.0517, 0.977, 0.3256], ["Sc", 0.2345, 0.2778, 0.4062], ["Sc", 0.6634, 0.6913, 0.226], ["O", 0.1369, 0.4308, 0.4047], ["O", 0.1362, 0.0521, 0.8343], ["Sc", 0.5933, 0.967, 0.3804], ["O", 0.8331, 0.2214, 0.5412], ["O", 0.1366, 0.2077, 0.0926], ["O", 0.6827, 0.8046, 0.7787], ["Sc", 0.4415, 0.6972, 0.4736], ["Sc", 0.5215, 0.8918, 0.7307], ["O", 0.4838, 0.6361, 0.146], ["O", 0.4192, 0.3642, 0.4016], ["Sc", 0.0964, 0.8314, 0.1967], ["O", 0.5042, 0.0496, 0.2361], ["Sc", 0.0233, 0.1502, 0.2495], ["O", 0.6119, 0.5578, 0.8909], ["O", 0.6662, 0.7861, 0.047], ["O", 0.1824, 0.8254, 0.8064], ["O", 0.9206, 0.9481, 0.8986], ["O", 0.9997, 0.5594, 0.5562], ["Sc", 0.1832, 0.416, 0.7768], ["Sc", 0.2296, 0.1267, 0.6968], ["Sc", 0.5914, 0.9499, 0.1036], ["Sc", 0.8435, 0.8128, 0.9922], ["O", 0.5662, 0.5816, 0.3743], ["Mg", 0.8668, 0.9393, 0.2688], ["O", 0.0817, 0.736, 0.3833], ["Sc", 0.6384, 0.6346, 0.7223], ["O", 0.6165, 0.9527, 0.5674], ["O", 0.2942, 0.2379, 0.5672], ["O", 0.2635, 0.751, 0.5498], ["Sc", 0.7625, 0.2474, 0.365], ["Sc", 0.7853, 0.0717, 0.8472], ["O", 0.2043, 0.4341, 0.988], ["Sc", 0.1039, 0.5994, 0.9899], ["O", 0.8272, 0.4159, 0.4041], ["O", 0.9527, 0.7762, 0.6618]]}, "run_times": ["r²SCAN and HSE06 on the channel in our DFT code, 2 runs (3 to 12 atoms): 17 to 235 s each on 16 vCPUs (AMD EPYC, Intel Xeon).", "melt and quench of the film with PET-MAD, 16 runs (159 atoms): 1,037 to 3,453 s each on 4 vCPUs (AMD EPYC, Intel Xeon).", "relaxation of the sheet on the film with PET-MAD and D3, 16 runs (195 atoms): 449 to 844 s each on 4 vCPUs (AMD EPYC).", "r²SCAN+rVV10 relaxation of the stack in our DFT code, 15 runs (195 atoms): 122 to 194 s each on 16 vCPUs (AMD EPYC).", "melt, quench and vibrations of the glass with PET-MAD, on its energy's gradient, 6 runs (108 atoms): 1,767 to 1,915 s each on 4 vCPUs (Intel Xeon).", "r²SCAN relaxation of the glass in our DFT code, 6 runs (108 atoms): 91 to 303 s each on 16 vCPUs (AMD EPYC, Intel Xeon).", "levels of the glass in our DFT code, once with HSE06 and twice with dielectric-dependent PBE0, 6 runs (108 atoms): 228 to 357 s each on 16 vCPUs (AMD EPYC).", "r²SCAN+rVV10 relaxation of the stack in our DFT code, with no result as it stopped with an error, 2 runs: 103 to 145 s each on 16 vCPUs (AMD EPYC)."]}